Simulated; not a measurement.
{"formula": "MnB", "space_group": "Pnma", "property": "relaxed structure and ground state", "method": {"name": "PBEsol", "program": "VASP 6.6.1", "in_general": "The crystal is relaxed with density functional theory in VASP, a plane-wave PAW code, using PBEsol, a GGA functional, with spin. DFT starts from a learned potential's guess (PET-MAD or PET-OMat) where that lies near the starting structure, and from the starting structure too where the guess goes far. A few collinear magnetic orders are tried wherever a moment survives, and the relaxation keeps the starting symmetry unless such an order lowers it. All this is at 0 K, for perfectly ordered crystals, without zero-point energy, spin–orbit coupling, a Hubbard U or long-range dispersion forces. VASP gives the energies, forces and stresses, and our own optimiser moves the atoms and the cell, with the stress corrected for the finite cutoff."}, "structure": {"cell": {"a": 5.364, "b": 2.963, "c": 4.069}, "sites": [["Mn", "4c", 0.1758, 0.25, 0.1234], ["B", "4c", 0.0342, 0.25, 0.6167]], "relaxed_in": "PBEsol", "starting_structure": "a measured one from the Crystallography Open Database", "before_relaxation": {"space_group": "Pnma", "cell": {"a": 5.563, "b": 2.977, "c": 4.147}, "sites": [["Mn", "4c", 0.1759, 0.25, 0.1208], ["B", "4c", 0.0341, 0.25, 0.6128]]}}, "values": {"volume_Å3_per_atom": 8.08, "density_g_per_cm3": 6.75, "formation_energy_eV_per_atom": -0.508, "band_gap_eV": 0.0, "magnetic_order": "ferromagnetic", "net_spin_moment_μB_per_formula_unit": 1.74, "largest_atomic_spin_moment_μB": 1.69}, "measured": ["Measured at 300 K: a = 5.563 Å, b = 2.977 Å and c = 4.147 Å (Bocarsly et al., Chemistry of Materials, 2019; COD 4003013). The relaxed volume is 5.8% smaller. In the measured cell, the relaxed fractional coordinates put every atom within 0.02 Å of its measured place."], "notes_on_the_results": {"notes": ["Relaxed MnB: space group Pnma, 8 atoms in the primitive cell, 8.08 Å³ per atom, 6.75 g/cm³", "Neighbours: Mn has 7 B at 2.14 to 2.20 Å and 10 Mn at 2.60 to 2.96 Å. B has 2 B at 1.80 Å (111° apart) and 7 Mn at 2.14 to 2.20 Å.", "Formation energy: −0.508 eV per atom, from α-Mn (space group I-43m, taken as ferrimagnetic, unlike the real metal) and α-rhombohedral B (space group R-3m).", "Magnetism: ferromagnetic, with a net moment of 1.74 μB per formula unit (μ₀M = 1.255 T). The moments within atomic spheres, whose radii are about 0.4 of each atom's shortest bond and so grow with it, are Mn 1.69, B −0.05 μB.", "This is the lowest state found from 19 collinear starts. On the structure relaxed from parallel spins, rougher runs with fewer k-points give the states these energies in meV per Mn, by the share of Mn–Mn pairs that are opposed: parallel, 0; none at 2.60 Å, half at 2.64 Å and half at 2.87 Å, +52; 1/4 at 2.60 Å, half at 2.64 Å and 1/4 at 2.87 Å (1.1 to 1.6 μB on Mn), +66; half at 2.60 Å, half at 2.64 Å and none at 2.87 Å (1.3 μB on Mn), +94; all at 2.60 Å, none at 2.64 Å and all at 2.87 Å (1.1 μB on Mn), +126. With each relaxed and with the full k-points, the best other state lies 47 meV per Mn higher. The list leaves out further states, from +113 up.", "Band gap (PBEsol): none, so it is a metal. The density of states at the Fermi level, averaged over about 0.1 eV, is 0.60 per eV per atom. Its spin polarisation is 35%, in favour of the majority spin."]}, "run_times": {"this_calculation": ["VASP, PBEsol single point, 16 runs (8 atoms): from 22 s (72 k-points, spin-polarised, light settings) to 70 s (700 k-points, spin-polarised) on 16 vCPUs, summing to 10 min.", "VASP, PBEsol single point, 13 runs (spin-polarised): from 78 s (16 atoms, 200 k-points, light settings) to 17 min (32 atoms, 192 k-points) on 32 vCPUs, summing to 48 min.", "The learned potential PET-OMat, finite-difference Hessian to precondition DFT's relaxation, 7 runs: from 8 s (8 atoms) to 11 s (32 atoms) on 4 vCPUs, summing to 64 s.", "VASP, PBEsol relaxation, 2 runs (8 atoms, spin-polarised, 3 steps): 2.1 min (280 k-points) and 3.1 min (700 k-points) on 16 vCPUs.", "VASP, PBEsol relaxation, 5 runs (spin-polarised): from 5.3 min (16 atoms, 150 k-points, 4 steps) to 27 min (32 atoms, 84 k-points, 4 steps) on 32 vCPUs, summing to 60 min.", "VASP, PBEsol single point with band energies (8 atoms, 700 k-points, bands at 310 k-points, spin-polarised): 3.0 min on 16 vCPUs (AMD EPYC).", "Together these used 62 vCPU-hours."]}}